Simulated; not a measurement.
{"formula": "YAg2", "space_group": "I4/mmm", "property": "formation and cohesive energy", "units": {"formation energy": "eV per atom", "cohesive energy": "eV per atom"}, "notes": ["These energies are for 0 K, without zero-point motion, and without spin–orbit coupling unless their method names it.", "The starting structure is a calculated one from the Materials Project, with 3 atoms in the primitive cell.", "A method without structure_from relaxed the crystal itself. Its time sums all of its runs on this crystal, with any search of magnetic orders. A method with structure_from starts from that ground state, whose runs its time leaves out, and so does one with relaxed_again_from, which then relaxes the crystal by its own method. Runs on elements and free atoms, which many crystals share, are mostly left out too. Machines differ, so like runs' times can differ severalfold. K-points are counted before symmetry."], "calculated": {"learned potentials": [{"method": "MACE-MPA-0 (a learned potential that was trained on PBE), at its own relaxed structure and not DFT's", "program": "UPET 0.3.1; MACE 0.3.16; ASE 3.30", "values": {"formation energy": -0.338}, "vCPU_hours": 0.59, "longest_run": "The learned potentials MACE-MPA-0, PET-MAD, PET-OMat and PET-OMATPES, relaxation in each (65 atoms): 57 s on 4 vCPUs (AMD EPYC)", "time_is_shared_with": ["PET-MAD", "PET-OMATPES", "PET-OMat"]}, {"method": "PET-MAD (a learned potential that was trained on r²SCAN), at its own relaxed structure and not DFT's", "program": "UPET 0.3.1; MACE 0.3.16; ASE 3.30", "values": {"formation energy": -0.311}, "vCPU_hours": 0.59, "longest_run": "The learned potentials MACE-MPA-0, PET-MAD, PET-OMat and PET-OMATPES, relaxation in each (65 atoms): 57 s on 4 vCPUs (AMD EPYC)", "time_is_shared_with": ["PET-OMATPES", "PET-OMat", "MACE-MPA-0"]}, {"method": "PET-OMat (a learned potential that was trained on PBE), at its own relaxed structure and not DFT's", "program": "UPET 0.3.1; MACE 0.3.16; ASE 3.30", "values": {"formation energy": -0.348}, "vCPU_hours": 0.59, "longest_run": "The learned potentials MACE-MPA-0, PET-MAD, PET-OMat and PET-OMATPES, relaxation in each (65 atoms): 57 s on 4 vCPUs (AMD EPYC)", "time_is_shared_with": ["PET-MAD", "PET-OMATPES", "MACE-MPA-0"]}, {"method": "PET-OMATPES (a learned potential that was trained on r²SCAN), at its own relaxed structure and not DFT's", "program": "UPET 0.3.1; MACE 0.3.16; ASE 3.30", "values": {"formation energy": -0.33}, "vCPU_hours": 0.59, "longest_run": "The learned potentials MACE-MPA-0, PET-MAD, PET-OMat and PET-OMATPES, relaxation in each (65 atoms): 57 s on 4 vCPUs (AMD EPYC)", "time_is_shared_with": ["PET-MAD", "PET-OMat", "MACE-MPA-0"]}], "the local density approximation": [{"method": "LDA", "program": "our DFT code", "notes": ["Its PAW files were made for PBE, and in tests two programs' LDA formation energies typically differed by 0.01 eV per atom, and by 0.02 in oxides."], "values": {"formation energy": -0.37}, "vCPU_hours": 0.047, "longest_run": "Our DFT code, LDA relaxation (3 atoms, 3,888 k-points, 4 steps): 13 s on 4 vCPUs (AMD EPYC)"}], "GGAs": [{"method": "BLYP", "program": "our DFT code", "values": {"formation energy": -0.404}, "vCPU_hours": 0.043, "longest_run": "Our DFT code, BLYP relaxation (3 atoms, 3,087 k-points, 4 steps): 10 s on 4 vCPUs (AMD EPYC)"}, {"method": "PBE", "program": "VASP 6.6.1", "values": {"formation energy": -0.344}}, {"method": "PBE", "program": "our DFT code", "values": {"formation energy": -0.346}, "vCPU_hours": 0.05, "longest_run": "Our DFT code, PBE relaxation (3 atoms, 3,888 k-points, 4 steps): 14 s on 4 vCPUs (AMD EPYC)"}, {"method": "PBEsol", "program": "our DFT code", "values": {"formation energy": -0.35}, "vCPU_hours": 0.048, "longest_run": "Our DFT code, PBEsol relaxation (3 atoms, 3,888 k-points, 4 steps): 14 s on 4 vCPUs (AMD EPYC)"}, {"method": "PBEsol", "program": "VASP 6.6.1", "values": {"formation energy": -0.353}}, {"method": "revPBE", "program": "our DFT code", "values": {"formation energy": -0.332}, "vCPU_hours": 0.083, "longest_run": "Our DFT code, revPBE relaxation (3 atoms, 3,087 k-points, 4 steps): 12 s on 4 vCPUs (AMD EPYC)"}, {"method": "RPBE", "program": "our DFT code", "values": {"formation energy": -0.328}, "vCPU_hours": 0.084, "longest_run": "Our DFT code, RPBE relaxation (3 atoms, 3,087 k-points, 4 steps): 13 s on 4 vCPUs (AMD EPYC)"}], "GGAs with dispersion forces": [{"method": "BEEF-vdW", "program": "VASP 6.6.1", "values": {"formation energy": -0.32}}, {"method": "optB86b-vdW", "program": "VASP 6.6.1", "values": {"formation energy": -0.362}}, {"method": "PBE+D3", "program": "our DFT code", "values": {"formation energy": -0.337}, "vCPU_hours": 0.046, "longest_run": "Our DFT code, PBE+D3 relaxation (3 atoms, 3,888 k-points, 4 steps): 11 s on 4 vCPUs (AMD EPYC)"}, {"method": "rev-vdW-DF2", "program": "VASP 6.6.1", "values": {"formation energy": -0.369}}, {"method": "revPBE+D3", "program": "our DFT code", "values": {"formation energy": -0.31}, "vCPU_hours": 0.047, "longest_run": "Our DFT code, revPBE+D3 relaxation (3 atoms, 3,888 k-points, 4 steps): 12 s on 4 vCPUs (AMD EPYC)"}, {"method": "rVV10", "program": "VASP 6.6.1", "values": {"formation energy": -0.348}}, {"method": "vdW-DF-cx", "program": "VASP 6.6.1", "values": {"formation energy": -0.361}}, {"method": "vdW-DF2", "program": "VASP 6.6.1", "values": {"formation energy": -0.389}}, {"method": "vdW-DF3-opt2", "program": "VASP 6.6.1", "values": {"formation energy": -0.371}}, {"method": "BEEF-vdW, with its ensemble's spread", "program": "VASP 6.6.1", "relaxed_again_from": "r²SCAN", "uncertainty_of_the_calculation": {"formation energy": 0.1}, "values": {"formation energy": -0.32}}], "meta-GGAs": [{"method": "LAK", "program": "VASP 6.6.1", "notes": ["Its formation energy is from hcp Y (space group P6_3/mmc, ferromagnetic in LAK, unlike the real metal) and fcc Ag (space group Fm-3m)."], "values": {"formation energy": -0.183}}, {"method": "MS2", "program": "VASP 6.6.1", "notes": ["Its formation energy is from hcp Y (space group P6_3/mmc, ferromagnetic in MS2, unlike the real metal) and fcc Ag (space group Fm-3m)."], "values": {"formation energy": -0.324}}, {"method": "revTPSS", "program": "VASP 6.6.1", "notes": ["In our tests this functional took one or more elements, which it isn't run on, to energies that seem too low by over 0.1 eV per atom. A compound could do the same."], "values": {"formation energy": -0.308}}, {"method": "r²SCAN", "program": "our DFT code", "notes": ["Its formation energy is from hcp Y (space group P6_3/mmc, ferromagnetic in r²SCAN, unlike the real metal; the moments lower it by about 40 meV per atom) and fcc Ag (space group Fm-3m)."], "values": {"formation energy": -0.315, "cohesive energy": 3.6}, "vCPU_hours": 0.059, "longest_run": "Our DFT code, r²SCAN relaxation (3 atoms, 3,888 k-points, 5 steps): 22 s on 4 vCPUs (Intel Xeon 6975P-C)"}, {"method": "r²SCAN", "program": "VASP 6.6.1", "notes": ["Its formation energy is from hcp Y (space group P6_3/mmc, ferromagnetic in r²SCAN, unlike the real metal; the moments lower it by about 40 meV per atom) and fcc Ag (space group Fm-3m)."], "values": {"formation energy": -0.316, "cohesive energy": 3.61}}, {"method": "r²SCAN", "program": "ABINIT 10.8.3", "notes": ["Its formation energy is from hcp Y (space group P6_3/mmc, ferromagnetic in r²SCAN, unlike the real metal; the moments lower it by about 40 meV per atom) and fcc Ag (space group Fm-3m)."], "values": {"formation energy": -0.323}}, {"method": "r²SCAN+D3", "program": "our DFT code", "notes": ["Its formation energy is from hcp Y (space group P6_3/mmc, ferromagnetic in r²SCAN+D3, unlike the real metal; the moments lower it by about 40 meV per atom) and fcc Ag (space group Fm-3m)."], "values": {"formation energy": -0.314}, "vCPU_hours": 0.11, "longest_run": "Our DFT code, r²SCAN+D3 relaxation (3 atoms, 3,888 k-points, 5 steps): 17 s on 16 vCPUs (Intel Xeon)"}, {"method": "r²SCAN+D4", "program": "our DFT code", "notes": ["Its formation energy is from hcp Y (space group P6_3/mmc, ferromagnetic in r²SCAN+D4, unlike the real metal; the moments lower it by about 40 meV per atom) and fcc Ag (space group Fm-3m)."], "values": {"formation energy": -0.307}, "vCPU_hours": 0.16, "longest_run": "Our DFT code, r²SCAN+D4 relaxation (3 atoms, 3,888 k-points, 5 steps): 28 s on 16 vCPUs (Intel Xeon)"}, {"method": "r²SCAN+rVV10", "program": "our DFT code", "notes": ["Its formation energy is from hcp Y (space group P6_3/mmc, ferromagnetic in r²SCAN+rVV10, unlike the real metal; the moments lower it by about 40 meV per atom) and fcc Ag (space group Fm-3m)."], "values": {"formation energy": -0.311, "cohesive energy": 3.87}, "vCPU_hours": 0.074, "longest_run": "Our DFT code, r²SCAN+rVV10 relaxation (3 atoms, 576 k-points, 6 steps): 19 s on 4 vCPUs (AMD EPYC 7R43)"}, {"method": "SCAN", "program": "VASP 6.6.1", "notes": ["Its formation energy is from hcp Y (space group P6_3/mmc, ferromagnetic in SCAN, unlike the real metal) and fcc Ag (space group Fm-3m)."], "values": {"formation energy": -0.374}}], "hybrid functionals": [{"method": "B3LYP", "program": "our DFT code", "notes": ["Its formation energy is from hcp Y (space group P6_3/mmc, antiferromagnetic in the lowest state that our search found in B3LYP, unlike the real metal) and fcc Ag (space group Fm-3m)."], "values": {"formation energy": -0.4}, "vCPU_hours": 3.1, "longest_run": "Our DFT code, B3LYP relaxation (3 atoms, 432 k-points, 6 steps): 12 min on 16 vCPUs (Intel Xeon)"}, {"method": "HSE06", "program": "our DFT code", "notes": ["Its formation energy is from hcp Y (space group P6_3/mmc, ferromagnetic in the lowest state that our search found in HSE06, unlike the real metal; the moments lower it by about 50 meV per atom) and fcc Ag (space group Fm-3m)."], "values": {"formation energy": -0.328}, "vCPU_hours": 0.8, "longest_run": "Our DFT code, HSE06 relaxation (3 atoms, 432 k-points, 4 steps): 2.7 min on 16 vCPUs (Intel Xeon)"}, {"method": "HSE06", "program": "VASP 6.6.1", "notes": ["Its formation energy is from hcp Y (space group P6_3/mmc, ferromagnetic in the lowest state that our search found in HSE06, unlike the real metal; the moments lower it by about 50 meV per atom) and fcc Ag (space group Fm-3m)."], "values": {"formation energy": -0.327}}, {"method": "HSE06+D3", "program": "our DFT code", "notes": ["Its formation energy is from hcp Y (space group P6_3/mmc, antiferromagnetic in the lowest state that our search found in HSE06+D3, unlike the real metal) and fcc Ag (space group Fm-3m)."], "values": {"formation energy": -0.345}, "vCPU_hours": 0.97, "longest_run": "Our DFT code, HSE06+D3 relaxation (3 atoms, 432 k-points, 5 steps): 3.4 min on 16 vCPUs (AMD EPYC)"}, {"method": "HSEsol", "program": "our DFT code", "notes": ["Its formation energy is from hcp Y (space group P6_3/mmc, ferromagnetic in the lowest state that our search found in HSEsol, unlike the real metal) and fcc Ag (space group Fm-3m)."], "values": {"formation energy": -0.347}, "vCPU_hours": 0.79, "longest_run": "Our DFT code, HSEsol relaxation (3 atoms, 432 k-points, 5 steps): 2.7 min on 16 vCPUs (Intel Xeon)"}, {"method": "PBE0", "program": "our DFT code", "notes": ["Its formation energy is from hcp Y (space group P6_3/mmc, ferromagnetic in the lowest state that our search found in PBE0, unlike the real metal) and fcc Ag (space group Fm-3m)."], "values": {"formation energy": -0.332}, "vCPU_hours": 0.66, "longest_run": "Our DFT code, PBE0 relaxation (3 atoms, 432 k-points, 4 steps): 2.2 min on 16 vCPUs (Intel Xeon)"}, {"method": "r²SCAN0", "program": "our DFT code", "notes": ["Its formation energy is from hcp Y (space group P6_3/mmc, antiferromagnetic in the lowest state that our search found in r²SCAN0, unlike the real metal) and fcc Ag (space group Fm-3m)."], "values": {"formation energy": -0.311}, "vCPU_hours": 1.1, "longest_run": "Our DFT code, r²SCAN0 relaxation (3 atoms, 432 k-points, 4 steps): 3.9 min on 16 vCPUs (Intel Xeon)"}, {"method": "r²SCANh", "program": "our DFT code", "notes": ["Its formation energy is from hcp Y (space group P6_3/mmc, ferromagnetic in the lowest state that our search found in r²SCANh, unlike the real metal; the moments lower it by about 75 meV per atom) and fcc Ag (space group Fm-3m)."], "values": {"formation energy": -0.315}, "vCPU_hours": 0.63, "longest_run": "Our DFT code, r²SCANh relaxation (3 atoms, 432 k-points, 4 steps): 2.1 min on 16 vCPUs (Intel Xeon)"}], "the RPA": [{"method": "RPA", "program": "VASP 6.6.1", "structure_from": "r²SCAN", "uncertainty_of_the_calculation": {"formation energy": 0.03, "cohesive energy": 0.12}, "notes": ["The RPA's orbitals, r²SCAN's and not PBEsol's, were chosen here partly because they matched measured energies and volumes slightly better, in tests that may have included this crystal."], "values": {"formation energy": -0.32, "cohesive energy": 3.58}}]}, "without_a_value": [{"methods": ["AM05 in VASP"], "why": "Our set-up doesn't run it."}, {"methods": ["optB88-vdW in VASP"], "why": "Our set-up doesn't run it."}, {"methods": ["r²SCAN-L in VASP"], "why": "Our set-up doesn't run it."}, {"methods": ["OFR2 in VASP"], "why": "Our set-up doesn't run it."}, {"methods": ["AFQMC on cohesion, on r²SCAN in our DFT code"], "why": "Our set-up doesn't run it: As it's set up here, AFQMC walks closed shells at one k-point, so it takes only an insulator without moments, and this crystal isn't one."}, {"methods": ["diffusion Monte Carlo on cohesion, on r²SCAN in our DFT code"], "why": "Our set-up doesn't run it: As it's set up here, diffusion Monte Carlo takes only an insulator without moments, and this crystal isn't one."}]}